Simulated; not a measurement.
{"formula": "Bi3TeSe3", "space_group": "P2_1/m", "property": "relaxed structure and formation energy", "method": {"name": "r²SCAN+rVV10", "program": "dft", "known_error": "On compounds with a large volume per atom in our tests, it missed measured formation enthalpies by 0.06 eV per atom and volumes by 1.7% on average. Its competing phases and elements may have used any of our builds. Put on one zero, their energies agreed within 0.13 meV per atom in nine of ten, but about one magnetic run in fifty ended in another state."}, "notes": ["DFT took every step of the relaxation. No distortion of lower symmetry was looked for, except any that an order of spins or orbitals brings, so the crystal may be unstable against one.", "The values with spin–orbit coupling rest on a further run, with no atom moved. All the others leave it out. In our tests on four compounds of Pb, formation energies lay 0.12 eV per atom below measured enthalpies on average without the coupling, and 0.03 below with it.", "The hull is built from a list of measured and predicted phases of these elements, in the same method. Most of those were relaxed by a learned potential and then loosely by DFT, which in a few left the potential's cell as it was.", "Without spin–orbit coupling, which lowers free atoms of Tl, Pb, Bi and Po, the cohesive energy is too high.", "The states at the Fermi level are averaged over about 0.1 eV.", "A label such as Bi1 counts that element's sites, in the structure's order.", "The formation energy is relative to rhombohedral Bi, trigonal Te and trigonal Se.", "Our list of phases has no other structure of this formula, so none was compared."], "caution": "Some of these results are doubtful; see the notes after them.", "structure": {"cell": {"a": 9.175, "b": 4.136, "c": 11.905, "beta": 90.42}, "sites": [["Bi", "2e", 0.1138, 0.25, 0.1387], ["Bi", "2e", 0.6458, 0.25, 0.1451], ["Bi", "2e", 0.6553, 0.25, 0.6107], ["Te", "2e", 0.6237, 0.25, 0.8776], ["Se", "2e", 0.1238, 0.25, 0.8736], ["Se", "2e", 0.1274, 0.25, 0.375], ["Se", "2e", 0.5868, 0.25, 0.3757]], "relaxed_in": "r²SCAN+rVV10", "before_relaxation": {"source": "a calculated one from the Alexandria database", "space_group": "P2_1/m", "cell": {"a": 9.251, "b": 4.198, "c": 12.152, "beta": 90.75}, "sites": [["Bi", "2e", 0.1166, 0.25, 0.1377], ["Bi", "2e", 0.6484, 0.25, 0.1466], ["Bi", "2e", 0.6483, 0.25, 0.6143], ["Te", "2e", 0.6197, 0.25, 0.8781], ["Se", "2e", 0.1221, 0.25, 0.8749], ["Se", "2e", 0.1348, 0.25, 0.369], ["Se", "2e", 0.5885, 0.25, 0.3759]]}}, "values": {"formation_energy_eV_per_atom": -0.268, "energy_above_hull_meV_per_atom": 116, "cohesive_energy_eV_per_atom": 2.87, "band_gap_eV": 0.0, "states_at_fermi_level_per_eV_per_atom": 0.36, "unenhanced_sommerfeld_coefficient_mJ_per_K2_per_mol_of_atoms": 0.85, "density_g_per_cm3": 7.29, "volume_Å3_per_atom": 32.27, "magnetic_order": "none", "formation_energy_with_spin_orbit_eV_per_atom": -0.211, "band_gap_with_spin_orbit_eV": 0.0, "states_at_fermi_level_with_spin_orbit_per_eV_per_atom": 0.34, "dimensions_of_bonding": 3, "is_polar": false, "nearest_neighbours_Å": {"Bi–Se": 2.8, "Bi–Te": 3.18}, "neighbours": {"Bi1": "4 Se (1 at 2.81, 2 at 3.01 and 1 at 3.16 Å) and 2 Te at 3.18 Å [BiSe₄Te₂ octahedron, uneven bonds, angles 81 to 96°]", "Bi2": "3 Se (1 at 2.80 and 2 at 2.97 Å) and 3 Te (1 at 3.19 and 2 at 3.23 Å) [BiSe₃Te₃ octahedron, angles 80 to 102°]", "Bi3": "5 Se (1 at 2.86, 2 at 2.88 and 2 at 3.04 Å) and 1 Te at 3.19 Å [BiSe₅Te octahedron, angles 83 to 102°]", "Te": "6 Bi (2 at 3.18, 2 at 3.19 and 2 at 3.23 Å)", "Se1": "5 Bi (2 at 2.97, 2 at 3.01 and 1 at 3.16 Å)", "Se2": "3 Bi (1 at 2.81 and 2 at 2.88 Å)", "Se3": "4 Bi (1 at 2.80, 1 at 2.86 and 2 at 3.04 Å)"}, "lowest_mixture_of_other_formulas": [{"formula": "Bi2Se3", "space_group": "R-3m", "share_of_atoms": 0.595, "formation_energy_eV_per_atom": -0.439, "structure_is_from": "the Materials Project"}, {"formula": "Bi2Te2Se", "space_group": "R-3m", "share_of_atoms": 0.357, "formation_energy_eV_per_atom": -0.343, "structure_is_from": "the Materials Project"}, {"formula": "Bi", "share_of_atoms": 0.048}], "energy_above_that_mixture_meV_per_atom": 116, "lower_form_from_a_second_start": {"space_group": "P2_1/m", "cell": {"a": 7.948, "b": 4.665, "c": 11.72, "beta": 80.1}, "sites": [["Bi", "2e", 0.0733, 0.25, 0.1385], ["Bi", "2e", 0.6109, 0.25, 0.148], ["Bi", "2e", 0.7365, 0.25, 0.5749], ["Te", "2e", 0.6582, 0.25, 0.8596], ["Se", "2e", 0.1564, 0.25, 0.8688], ["Se", "2e", 0.042, 0.25, 0.3813], ["Se", "2e", 0.516, 0.25, 0.3848]]}}, "notes_on_the_results": {"notes": ["Through its 2 Te and 4 Se, Bi1 shares edges with 10 Bi, and corners with 4 Bi (Bi–Se/Te–Bi 172 to 173°). Through its 3 Te and 3 Se, Bi2 shares edges with 10 Bi, and corners with 6 Bi (Bi–Se/Te–Bi 156 to 173°). Through its 1 Te and 5 Se, Bi3 shares edges with 8 Bi, and corners with 2 Bi (Bi–Se/Te–Bi 156 to 171°).", "Started from a learned potential's guess instead, DFT relaxes the crystal into another form, with space group P2_1/m and 30.58 Å³ per atom, which is 13 meV per atom lower, and which the energy above the hull doesn't count.", "Neighbours in that form: Bi1 has 4 Se (1 at 2.81, 2 at 2.97 and 1 at 3.12 Å) and 2 Te at 3.16 Å [BiSe₄Te₂ octahedron, uneven bonds, angles 81 to 103°]. Bi2 has 3 Se (1 at 2.75 and 2 at 2.96 Å) and 3 Te (2 at 3.18 and 1 at 3.34 Å) [BiSe₃Te₃ octahedron, angles 81 to 104°]. Bi3 has 6 Se (3 at 3.02 and 3 at 3.06 Å) and 1 Te at 3.29 Å. Te has 6 Bi at 3.16 to 3.34 Å. Se1 has 5 Bi (2 at 2.96, 2 at 2.97 and 1 at 3.12 Å). Se2 and Se3 have 4 Bi at 2.75 to 3.06 Å. The shortest Bi–Bi distance is 3.66 Å.", "The other values and the later notes are of the crystal, and not of that form.", "No lower state came from starting with parallel or opposed spins."]}, "run_times": {"relaxation_and_ground_state": ["The learned potential PET-MAD, first guess at the structure, which DFT may not use (14 atoms): 9 s on 4 vCPUs (AMD EPYC).", "r²SCAN+rVV10 single point, 11 runs (14 atoms): from 15 s (80 k-points, light settings) to 62 s (84 k-points, light settings) on 4 vCPUs, summing to 7.2 min.", "r²SCAN+rVV10 single point, 2 runs: 18 s (28 atoms, 36 k-points, spin-polarised, light settings) and 27 s (14 atoms, 224 k-points) on 16 vCPUs.", "r²SCAN+rVV10 single point, 2 runs (spin-polarised, light settings): 3 s (28 atoms, 42 k-points) and 4 s (14 atoms, 72 k-points) on one H100 GPU.", "r²SCAN+rVV10 relaxation, 3 runs (14 atoms): from 17 s (96 k-points, 7 steps) to 42 s (84 k-points, 18 steps) on 16 vCPUs (AMD EPYC), summing to 87 s.", "r²SCAN+rVV10 relaxation (14 atoms, 36 k-points, 8 steps): 31 s on 4 vCPUs (Intel Xeon 6975P-C).", "r²SCAN+rVV10 relaxation (14 atoms, 84 k-points, 6 steps): 4 s on one H100 GPU.", "r²SCAN+rVV10 single point with band energies (14 atoms, 120 k-points, bands at 159 k-points): 30 s on 16 vCPUs (Intel Xeon).", "r²SCAN+rVV10 single point with density of states (14 atoms, 48 k-points, 384-point k-mesh for the density of states): 3 s on one H100 GPU.", "r²SCAN+rVV10+SOC single point with density of states (14 atoms, 48 k-points, 384-point k-mesh for the density of states): 54 s on 16 vCPUs (AMD EPYC).", "Together these used 89 vCPU-minutes and 14 s of an H100."]}}